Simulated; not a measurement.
{"formula": "La3Y2Ag3", "space_group": "Immm", "property": "electric field gradients and quadrupole couplings", "method": {"name": "r²SCAN", "program": "dft", "known_error": "In our tests on 74 crystals, 83 quadrupole couplings of various elements lay typically 10% from the measured ones, and within 25% four times in five, though small ones can be far off."}, "notes": ["The gradients are for atoms at rest. Vzz is the tensor's principal value of largest size. A coupling is the size of eQVzz/h, for the isotope's tabulated quadrupole moment Q (Stone, IAEA, INDC(NDS)-0833, 2021). A site's number counts its element's sites in the structure's order."], "caution": "Some of these results are doubtful; see the notes after them.", "structure": {"cell": {"a": 3.768, "b": 5.489, "c": 22.429}, "sites": [["La", "2a", 0, 0, 0], ["La", "4j", 0.5, 0, 0.3801], ["Y", "4i", 0, 0, 0.2305], ["Ag", "2c", 0.5, 0.5, 0], ["Ag", "4j", 0.5, 0, 0.1235]], "relaxed_in": "r²SCAN", "starting_structure": "a calculated one from the Alexandria database"}, "values": {"sites": {"La1": {"Vzz_1e21_V_per_m2": -3.74, "asymmetry": 0.66, "Vzz_axis": "along c", "isotope": "139La", "quadrupole_coupling_size_MHz": 18.7, "highest_NQR_line_MHz": 3.81}, "La2": {"Vzz_1e21_V_per_m2": -3.43, "asymmetry": 0.92, "Vzz_axis": "along b", "isotope": "139La", "quadrupole_coupling_size_MHz": 17.1, "highest_NQR_line_MHz": 3.32}, "Y": {"Vzz_1e21_V_per_m2": 7.05, "asymmetry": 0.36}, "Ag1": {"Vzz_1e21_V_per_m2": 2.12, "asymmetry": 0.02}, "Ag2": {"Vzz_1e21_V_per_m2": 1.85, "asymmetry": 0.94}}}, "ground_state": {"method": "r²SCAN", "program": "dft", "energy_above_hull_meV_per_atom": 46, "magnetic_order": "none"}, "notes_on_the_results": {"notes": ["At Y, Ag1 and Ag2, a coarser mesh of k-points may change the gradient by up to a quarter, or by 0.04 × 10²¹ V/m² where it is small.", "Where the asymmetry is near 1, Vzz's sign and axis say little."]}, "run_times": {"this_property": ["r²SCAN single point with electric field gradients, 2 runs (8 atoms): 14 s (768 k-points) and 21 s (1,875 k-points) on 16 vCPUs (AMD EPYC)."]}}